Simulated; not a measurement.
{"material": "amorphous SiO₂/largely crystalline HfO₂ with an oxide layer of 75% Sc and 25% P", "family": "dipole layers between amorphous silica and largely crystalline hafnia", "design": {"dopant": "P", "codopant": "Sc", "share": 75}, "added_cations_1e14_per_cm2": {"P": 1.81, "Sc": 5.44}, "method": "Learned potentials made this structure. NEP89 quenched the two films, and PET-MAD relaxed them, and then, with every mass set to 25 u, melted the middle of the stack at 5000 K, held it at 3200 K for 4.5 ps, cooled it to 1400 K in 9 ps and then to 100 K, and relaxed it. r²SCAN at 500 eV (PAW, Γ point, dipole correction) then relaxed it for up to 12 steps, towards 0.12 eV/Å. Atoms tagged 0 stayed where the potentials put them, and those tagged 2 moved as one body. The undoped stacks' and crystalline oxides' values were calculated beforehand in the DFT code, with the same PAW files. A threshold shift is the vacuum step of a blank, which is the same stack with a layer of HfO₂, less this stack's. In trials with P alone, no chain of bonds joined the silica to the hafnia in 3 of 16 cells. The shift of such a cell is that of two separate faces with the oxide between them, and not of a bonded gate stack.", "check_against_measurements": "This method missed its check: for six elements, differences between mean shifts were 0.32 V off, where 0.25 was allowed and predicting no change gives 0.44. That supports a large change's direction, and not its size. The other quantities are unchecked. No measured shift was compared for P. Measured with Sc alone, in other stacks: −0.05 V for a whole film of its oxide, with fixed charge taken out (Adachi et al., ECS Transactions 11(4), 157, 2007).", "limits": "There is no silicon channel, gate metal or fixed charge, and the layer was put at the interface by hand. The potentials have no explicit long-range electrostatics. PET-MAD's energies favour large dipoles more than r²SCAN's do, so it probably exaggerates differences between layers. The slab's free faces can set its gap. The melt's height is fixed by an assumed volume for each oxide, which the added thickness mostly repeats.", "note": "This is one small glass. Its step scatters from glass to glass by 0.6 to 1.2 V, depending on the layer, so only the mean of many is a prediction. A state's shares are as the DFT code divides it among the atoms, and another division would give other shares.", "zero_of_the_shifts": "The blank only adds HfO₂ to HfO₂, which should shift nothing, yet its vacuum step lies 0.26 ± 0.05 V from that of the stack with no layer, for an unknown cause. So the zero of these shifts is unsure by about that much, and those from the blank were mostly more negative than the measured ones. This layer's mean shift is negative from the blank and positive from the stack with no layer, so the calculation doesn't show which way it moves a threshold.", "threshold_shift_of_all_cells_V": {"mean": -0.219, "standard_error": 0.077, "cells": 128, "mean_from_the_stack_with_no_layer": 0.046}, "r2SCAN": {"vacuum_step_hafnia_less_silica_eV": -0.793, "slab_gap_eV": 4.201, "highest_filled_state_shares": {"O": 0.95, "Si": 0.0, "Hf": 0.05, "Sc": 0.0, "P": 0.0}, "lowest_empty_state_shares": {"O": 0.39, "Si": 0.0, "Hf": 0.58, "Sc": 0.03, "P": 0.0}, "threshold_shift_V": 0.059, "largest_force_left_eV_per_angstrom": 0.094, "dopants": {"P": {"effective_coordination_number": 3.97, "oxygen_bond_angstrom": 1.531, "share_of_its_oxygens_on_Si": 0.38, "share_of_its_oxygens_on_Hf": 0.38}, "Sc": {"effective_coordination_number": 4.48, "oxygen_bond_angstrom": 2.033, "share_of_its_oxygens_on_Si": 0.55, "share_of_its_oxygens_on_Hf": 0.45}}, "Si_O_Si_bridges": 39, "oxygens_on_one_Si": 18, "O_O_bonds": 0}, "structure_from_the_learned_potentials": {"cell_angstrom": [10.5, 10.5, 29.0], "elements": "O O Si O O O O O O O Si O O O Si Si O O Si Si O O Si Si O O Si O Si Si O Si Si Si Si Si O Si Si O Si O Si O O O O O Si O O O O O O Si O O O O O O O Si O O Si O O O O O O Hf Hf Hf O O O Hf O O O O O Hf O O O Hf Hf Hf O O O Hf O O O O O Hf O O O O O O O Hf O O O O Hf O Hf O O Hf Hf O O O Hf O O O O O Hf O Hf Hf Hf Hf O Hf O O O Hf O Hf O Sc Sc O O Sc O O P O Sc O P Sc O O Sc O O O O O", "tags": "1010001011010010111101101000001110001111111110101111000010000010000101112211222121112211111212222121121221212212111112122111222222211112111222211111111111111111111111", "positions_angstrom": [[8.799, 8.71, 10.131], [10.096, 2.97, 6.139], [1.275, 9.994, 11.54], [10.276, 7.886, 8.262], [8.275, 9.634, 7.619], [0.673, 5.413, 7.381], [8.362, 4.952, 10.393], [6.567, 9.819, 5.474], [1.21, 6.249, 9.817], [7.919, 3.522, 13.033], [7.968, 6.648, 6.488], [2.159, 6.199, 14.927], [10.433, 0.871, 7.683], [6.603, 4.826, 8.48], [6.463, 7.455, 12.052], [10.237, 1.318, 6.129], [4.59, 10.468, 10.527], [6.381, 1.843, 11.53], [7.891, 2.141, 12.05], [8.831, 3.93, 14.415], [8.426, 7.992, 5.632], [3.754, 2.274, 11.227], [4.887, 1.146, 11.605], [3.906, 7.888, 8.038], [2.039, 5.451, 12.032], [9.047, 0.356, 5.504], [1.273, 0.52, 8.514], [5.052, 3.951, 6.658], [8.095, 9.594, 6.006], [8.754, 8.41, 8.571], [5.874, 4.454, 11.182], [4.06, 8.99, 10.984], [3.168, 2.658, 9.775], [2.573, 0.771, 5.975], [4.541, 2.48, 7.109], [5.128, 10.182, 6.139], [2.532, 8.949, 11.586], [9.768, 8.645, 17.035], [9.221, 8.377, 11.684], [10.04, 7.074, 12.121], [6.77, 5.254, 10.106], [5.077, 8.3, 12.013], [2.177, 0.784, 14.201], [2.69, 4.25, 9.904], [6.693, 7.91, 19.756], [2.347, 10.496, 7.41], [7.647, 0.215, 15.451], [4.578, 6.407, 7.889], [9.391, 3.776, 10.119], [0.354, 4.103, 10.807], [6.635, 6.83, 10.534], [8.901, 2.395, 10.812], [7.896, 7.128, 8.057], [5.435, 1.147, 6.821], [3.135, 2.264, 6.313], [9.962, 4.317, 7.101], [1.701, 0.65, 12.607], [4.354, 2.448, 8.716], [2.32, 7.533, 7.799], [6.473, 6.124, 6.131], [8.878, 5.3, 6.378], [1.109, 0.936, 5.294], [4.043, 8.237, 9.575], [0.96, 6.769, 8.274], [9.624, 3.639, 8.548], [4.681, 8.892, 7.024], [5.628, 5.337, 7.282], [1.865, 1.919, 9.176], [3.78, 10.468, 5.215], [10.294, 9.574, 12.115], [2.732, 9.951, 14.919], [1.049, 10.201, 9.906], [5.522, 5.702, 21.774], [6.777, 2.2, 23.356], [10.386, 2.079, 19.666], [6.086, 2.12, 19.548], [8.245, 5.704, 21.961], [5.523, 2.201, 21.774], [5.485, 0.451, 23.731], [3.295, 5.802, 19.333], [5.483, 7.457, 23.73], [4.352, 0.644, 20.105], [2.61, 1.45, 17.168], [5.163, 5.682, 18.692], [0.23, 3.953, 23.722], [9.361, 7.452, 22.249], [5.295, 9.291, 17.513], [8.116, 5.384, 18.381], [2.282, 3.928, 16.122], [4.213, 2.733, 15.916], [0.782, 2.608, 16.658], [6.779, 9.199, 23.356], [6.778, 3.812, 20.136], [2.997, 2.203, 21.97], [5.525, 9.198, 21.772], [9.36, 3.952, 22.248], [0.231, 0.452, 23.723], [6.729, 0.058, 19.39], [8.247, 9.202, 21.962], [3.539, 3.926, 20.143], [1.389, 3.105, 18.709], [4.109, 7.455, 22.26], [10.024, 9.218, 15.576], [7.926, 7.451, 23.779], [2.672, 3.953, 23.782], [4.004, 7.5, 20.208], [5.484, 3.955, 23.731], [3.024, 9.301, 18.59], [7.924, 3.952, 23.774], [1.522, 9.201, 23.356], [9.687, 3.942, 20.065], [0.23, 7.452, 23.723], [9.769, 1.883, 17.758], [1.427, 6.864, 19.448], [6.71, 5.77, 19.779], [6.358, 6.348, 13.206], [2.992, 2.059, 19.222], [0.273, 5.696, 21.766], [7.182, 2.176, 17.816], [1.523, 5.7, 23.354], [6.778, 5.702, 23.355], [9.317, 7.431, 20.089], [4.668, 2.573, 18.163], [5.111, 0.853, 16.017], [9.36, 0.453, 22.25], [2.995, 9.205, 21.97], [2.671, 0.453, 23.785], [2.996, 5.704, 21.968], [0.27, 2.2, 21.768], [7.926, 0.451, 23.777], [4.111, 0.453, 22.261], [9.281, 0.395, 20.193], [8.309, 9.161, 19.604], [1.434, 9.077, 19.69], [5.018, 9.177, 19.471], [4.111, 3.955, 22.259], [1.533, 0.691, 19.874], [8.378, 3.711, 17.206], [4.325, 4.905, 15.494], [0.272, 9.198, 21.768], [8.243, 2.202, 21.962], [1.524, 2.202, 23.354], [2.669, 7.453, 23.783], [10.164, 5.856, 18.838], [5.699, 2.902, 14.506], [6.223, 0.99, 14.267], [3.548, 10.102, 16.691], [3.116, 2.079, 14.417], [7.804, 4.598, 15.475], [9.431, 0.409, 14.672], [4.806, 0.456, 13.031], [9.308, 2.651, 15.342], [1.593, 5.022, 10.673], [8.24, 0.97, 13.07], [0.729, 6.198, 13.436], [8.265, 9.124, 17.597], [2.913, 5.363, 15.938], [6.791, 0.141, 17.179], [2.868, 5.99, 17.332], [0.122, 9.33, 18.298], [5.921, 4.501, 13.191], [10.0, 7.077, 17.266], [0.803, 1.235, 15.024], [10.101, 4.758, 13.94], [10.278, 4.412, 17.26], [7.749, 8.434, 12.391]]}, "structure_after_r2SCAN": {"cell_angstrom": [10.5, 10.5, 29.0], "elements": "O O Si O O O O O O O Si O O O Si Si O O Si Si O O Si Si O O Si O Si Si O Si Si Si Si Si O Si Si O Si O Si O O O O O Si O O O O O O Si O O O O O O O Si O O Si O O O O O O Hf Hf Hf O O O Hf O O O O O Hf O O O Hf Hf Hf O O O Hf O O O O O Hf O O O O O O O Hf O O O O Hf O Hf O O Hf Hf O O O Hf O O O O O Hf O Hf Hf Hf Hf O Hf O O O Hf O Hf O Sc Sc O O Sc O O P O Sc O P Sc O O Sc O O O O O", "tags": "1010001011010010111101101000001110001111111110101111000010000010000101112211222121112211111212222121121221212212111112122111222222211112111222211111111111111111111111", "positions_angstrom": [[8.722, 8.758, 10.112], [10.096, 2.97, 6.139], [1.178, 9.947, 11.436], [10.276, 7.886, 8.262], [8.275, 9.634, 7.619], [0.673, 5.413, 7.381], [8.308, 4.882, 10.419], [6.567, 9.819, 5.474], [1.155, 6.253, 9.815], [7.722, 3.384, 12.797], [7.968, 6.648, 6.488], [1.945, 6.178, 14.758], [10.433, 0.871, 7.683], [6.603, 4.826, 8.48], [6.377, 7.484, 12.03], [10.237, 1.318, 6.129], [4.339, 10.495, 10.377], [6.316, 1.762, 11.092], [7.743, 2.019, 11.807], [8.644, 3.83, 14.124], [8.426, 7.992, 5.632], [3.711, 2.354, 11.185], [4.815, 1.169, 11.395], [3.906, 7.888, 8.038], [1.988, 5.423, 11.996], [9.047, 0.356, 5.504], [1.273, 0.52, 8.514], [5.052, 3.951, 6.658], [8.095, 9.594, 6.006], [8.754, 8.41, 8.571], [5.798, 4.471, 11.201], [3.957, 9.01, 10.942], [3.133, 2.692, 9.733], [2.573, 0.771, 5.975], [4.541, 2.48, 7.109], [5.128, 10.182, 6.139], [2.434, 8.908, 11.546], [9.335, 8.44, 16.828], [9.128, 8.366, 11.644], [9.921, 7.028, 11.987], [6.723, 5.233, 10.127], [5.041, 8.399, 11.949], [1.925, 0.802, 13.921], [2.632, 4.275, 9.812], [6.177, 7.754, 19.456], [2.347, 10.496, 7.41], [7.433, 0.181, 15.303], [4.578, 6.407, 7.889], [9.358, 3.734, 10.109], [0.321, 4.082, 10.786], [6.611, 6.821, 10.535], [8.903, 2.305, 10.714], [7.896, 7.128, 8.057], [5.435, 1.147, 6.821], [3.135, 2.264, 6.313], [9.962, 4.317, 7.101], [1.577, 0.739, 12.308], [4.354, 2.448, 8.716], [2.32, 7.533, 7.799], [6.473, 6.124, 6.131], [8.878, 5.3, 6.378], [1.109, 0.936, 5.294], [4.022, 8.181, 9.581], [0.96, 6.769, 8.274], [9.624, 3.639, 8.548], [4.681, 8.892, 7.024], [5.628, 5.337, 7.282], [1.843, 1.906, 9.179], [3.78, 10.468, 5.215], [10.222, 9.535, 12.097], [2.439, 9.913, 14.547], [0.968, 10.118, 9.816], [4.946, 5.517, 21.458], [6.2, 2.015, 23.039], [9.917, 1.868, 19.34], [5.66, 1.982, 19.303], [7.669, 5.52, 21.644], [4.946, 2.016, 21.457], [4.908, 0.267, 23.414], [2.818, 5.618, 19.12], [4.907, 7.272, 23.413], [3.851, 0.436, 19.796], [2.24, 1.322, 16.872], [4.683, 5.563, 18.516], [-0.346, 3.768, 23.405], [8.785, 7.268, 21.932], [4.89, 9.144, 17.198], [7.611, 5.155, 18.028], [1.932, 3.848, 15.863], [3.912, 2.652, 15.741], [0.425, 2.507, 16.386], [6.203, 9.014, 23.039], [6.305, 3.669, 19.928], [2.421, 2.018, 21.653], [4.949, 9.013, 21.456], [8.783, 3.768, 21.931], [-0.346, 0.267, 23.406], [6.265, -0.125, 19.1], [7.67, 9.017, 21.645], [3.058, 3.722, 19.857], [0.945, 2.928, 18.436], [3.533, 7.27, 21.943], [9.751, 9.09, 15.435], [7.35, 7.266, 23.462], [2.095, 3.768, 23.465], [3.371, 7.426, 19.895], [4.907, 3.77, 23.414], [2.542, 9.167, 18.169], [7.348, 3.768, 23.458], [0.945, 9.017, 23.039], [9.176, 3.738, 19.724], [-0.347, 7.268, 23.406], [9.384, 1.7, 17.403], [0.909, 6.676, 19.196], [6.308, 5.614, 19.496], [6.202, 6.417, 13.201], [2.538, 1.857, 18.92], [-0.304, 5.512, 21.449], [6.793, 2.056, 17.598], [0.947, 5.516, 23.038], [6.202, 5.518, 23.039], [8.672, 7.124, 19.791], [4.26, 2.437, 17.925], [4.804, 0.76, 15.779], [8.784, 0.269, 21.933], [2.418, 9.02, 21.653], [2.094, 0.268, 23.468], [2.419, 5.519, 21.652], [-0.307, 2.016, 21.451], [7.35, 0.266, 23.46], [3.534, 0.269, 21.944], [8.735, 0.26, 19.88], [7.856, 8.97, 19.311], [1.095, 8.852, 19.42], [4.553, 9.002, 19.139], [3.535, 3.77, 21.942], [1.055, 0.495, 19.571], [7.987, 3.532, 16.858], [4.036, 4.84, 15.416], [-0.305, 9.013, 21.451], [7.666, 2.017, 21.645], [0.947, 2.017, 23.037], [2.093, 7.268, 23.466], [9.677, 5.656, 18.592], [5.485, 2.893, 14.455], [6.06, 1.016, 14.142], [3.203, 9.983, 16.344], [2.884, 2.057, 14.189], [7.533, 4.543, 15.068], [9.188, 0.24, 14.452], [4.77, 0.495, 12.819], [9.011, 2.557, 15.078], [1.549, 5.008, 10.633], [7.988, 0.852, 12.86], [0.551, 6.119, 13.305], [7.798, 8.903, 17.302], [2.599, 5.268, 15.773], [6.414, -0.012, 16.944], [2.428, 5.872, 17.159], [-0.44, 9.051, 18.218], [5.878, 4.535, 13.245], [9.533, 6.864, 16.992], [0.514, 1.188, 14.694], [9.951, 4.606, 13.682], [9.862, 4.255, 16.994], [7.687, 8.427, 12.39]]}, "run_times": ["melt and quench of 2 cells with the learned potential PET-MAD, 64 runs (166 atoms): 2,189 to 5,757 s each on 4 vCPUs (AMD EPYC, Intel Xeon).", "r²SCAN relaxation, 128 runs (166 atoms): 149 to 872 s each on 16 vCPUs (AMD EPYC, Intel Xeon).", "HSE06 single point, 4 runs (166 atoms): 520 to 951 s each on 16 vCPUs (AMD EPYC, Intel Xeon)."]}